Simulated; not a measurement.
{"formula": "Fe2Zn3", "space_group": "I4/mmm", "property": "Bader charges", "method": {"name": "r²SCAN, with Bader's analysis of the density", "program": "our DFT code", "known_error": "In our tests on over 100 crystals, our DFT code's and VASP's mean charges of an element differed by 0.01 e in the median, and by about 0.3 e at most, in perchlorates, where our DFT code's match a calculation with all the electrons."}, "notes": ["A Bader charge is not an oxidation state: in a salt it's usually smaller, and in an alloy it also counts how the atoms share the space.", "Our own script averages the atoms' charges, and gives any maximum of the density on a bond between two like atoms of a non-metal or metalloid to those atoms.", "Electrons between the atoms, as in an electride, count as an atom's unless the density has a maximum there.", "The remaining notes are on the crystal's structure and ground state.", "r²SCAN puts the magnetic metals Cr, Fe and Co too low in energy beside many of their compounds, so one that has been made can seem unstable, most of all where that element is among its competing phases.", "r²SCAN can give a metal moments that are too large, or that the real one lacks, and can choose the wrong order."], "caution": "The crystal's structure or ground state is in some doubt; see the notes after the results.", "structure": {"cell": {"a": 2.567, "c": 19.494}, "sites": [["Fe", "4e", 0, 0, 0.4008], ["Zn", "2a", 0, 0, 0], ["Zn", "4e", 0, 0, 0.197]], "relaxed_in": "r²SCAN", "starting_structure": "a calculated one from the Alexandria database"}, "values": {"mean_charges_e": {"Fe": 0.11, "Zn": -0.07}, "mean_basin_volumes_Å3": {"Fe": 12.4, "Zn": 13.1}}, "ground_state": {"method": "r²SCAN", "program": "our DFT code", "energy_above_hull_meV_per_atom": 16, "magnetic_order": "ferromagnetic"}, "notes_on_the_results": {"notes": ["The remaining notes are on the crystal's structure and ground state.", "Learned potentials relaxed some other structures of this formula and put them higher, and DFT didn't calculate them, so one may still be lower."]}, "run_times": {"this_property": ["Our DFT code, r²SCAN single point with Bader charges (5 atoms, 1,600 k-points, spin-polarised): 52 s on 4 vCPUs (Intel Xeon)."]}}